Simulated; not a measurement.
{"property": "adsorption energy beyond DFT", "adsorbate": "AcOH", "adsorbate_name": "acetic acid", "adsorbate_formula": "C2H4O2", "surface": "bare monoclinic HfO₂(001)", "series": ["Adsorption of AcOH on bare HfO₂, changing its form and face", "Adsorption of AcOH on monoclinic HfO₂(001), changing how the surface is ended"], "definition": "The energy of the slab with one adsorbate, less those of the relaxed clean slab and the free adsorbate, so that a negative one means binding. It has no zero-point, thermal or spin–orbit term.", "slab": "The slab was cut from the bulk crystal, with 4 trilayers, of which the lowest is held. Its back is bare and relaxed. Its cell has 64 O and 32 Hf, and one adsorbate on one side, which is 0.95 per nm².", "structures": "A value beyond DFT is from single points on r²SCAN+rVV10's lattice and structures, and not at its own minimum. The structure with the adsorbate is the lowest found in which it stays whole, from poses that learned potentials proposed. 2 of its O are each bonded to 1 Hf of the surface; 1 of its C is bonded to 1 O of the surface. It donates 1 hydrogen bond. Within the slab 1 Hf–O bond opened and 1 Hf–O bond formed.", "methods": {"RPA": "Exact exchange and the RPA's correlation on PBEsol's orbitals, with PAW, cutoffs of 570 eV for the orbitals and 200 eV for the response, and the DFT code's own corrections for that cutoff and for the mesh. It takes the whole slab, without spin, in a cell 24 Å high, with the Γ point, and the free adsorbate in a box. rSE adds renormalised single excitations.", "the functionals": "Plane-wave PAW DFT, with a dipole correction and Gaussian smearing of 0.01 eV, extrapolated to none. r²SCAN+rVV10 relaxed the slabs at a cutoff of 570 eV with the Γ point. rev-vdW-DF2, RPBE-D3, HSE06-D3 and ωB97M-V are self-consistent single points on those structures, at 510 eV (570 for ωB97M-V). D3 is the dftd3 library's, with zero damping for RPBE and Becke–Johnson damping for HSE06. The free adsorbate is in a box, at Γ. The DFT code's cutoffs are the middle of a smooth edge, and its single points have its search for lower electronic states. The slab's runs have no spin, and that with the adsorbate was tested for a magnetic state."}, "known_errors": {"beyond DFT": "This sort of face and adsorbate is unchecked against measurements. Against 13 measured energies of small molecules on bare TiO₂, RPA+rSE erred by 0.23 eV (29%) on average, nearly all by binding too strongly, which missed our marks; RPA erred by 0.06 eV (8%) on average, which met our marks; r²SCAN+rVV10 erred by 0.14 eV (18%) in the same cases. rSE can overshoot in bonds to a metal with an empty d shell. In 76 adsorptions on covalent faces, mostly weak ones (with a median of 0.4 eV), correcting a cluster to CCSD(T) moved RPA+rSE by 0.03 eV (6%) on average, and the RPA alone lay 0.09 eV (17%) from the result. In tests of convergence alone, a finer mesh or a higher response cutoff moved the RPA by 0.01 eV (1%) on average.", "the functionals": "Against 25 measured energies of small molecules on bare MgO, TiO₂ and ZnO, r²SCAN+rVV10 passed our check. It missed them by 0.12 eV on average (20% of their mean), always binding too strongly, and changes between like cases by 0.08 eV (23%). The other methods' errors in the energies were 9% in rev-vdW-DF2, 17% in RPBE-D3, 24% in HSE06-D3 and 19% in ωB97M-V. In 76 adsorptions of molecules on silicon and, less often, its oxide and nitride, mostly weak ones, the mean differences from our values corrected to CCSD(T) were 8% (0.05 eV) for r²SCAN+rVV10, 10% for rev-vdW-DF2, 12% for ωB97M-V, 15% for RPBE-D3 and 17% for HSE06-D3. In 70 random cases, two searches that were at least as thorough as this one differed by over 0.05 eV in five (by up to 1.2 eV, or about 50%), and in a sixth only one of them found a minimum with the molecule whole. So a lower structure is missed in a few per cent or more. In 25 cases, 1.3 to 2 times the area moved the energy by 0.02 eV on average (1%), and 0.19 at most. In 27 cases on nine crystalline faces, a slab half as thick again moved it by 0.01 eV on average (1%) and 0.08 at most, but on rutile TiO₂(110) the thickness moved it by up to 0.3 eV (12%)."}, "notes": ["The energies here count from a higher, metastable form.", "In r²SCAN+rVV10 the search also met a lower product of a reaction, so the whole adsorbate is at best metastable."], "adsorption_energy_eV": {"RPA+rSE": -2.8, "RPA": -2.75, "r²SCAN+rVV10": -2.92, "rev-vdW-DF2": -2.45, "RPBE-D3": -1.9, "HSE06-D3": -2.91, "ωB97M-V": -2.97}, "agreement": "All the methods agree on the sign.", "parts_of_RPA+rSE_eV": {"without_correlation": -1.94, "RPA_correlation": -0.81, "single_excitations": -0.05}, "structure": {"about": "In Å, from the slab's nearest atom, with z along the outward normal.", "cell_ang": [[10.179, 0.0, 0.0], [0.0, 10.368, 0.0], [0.0, 0.0, 31.0]], "adsorbate": ["C -0.67 0.17 2.31", "C -1.09 -0.07 0.89", "O -2.15 0.68 0.51", "O -1.48 -1.49 0.68", "H -1.52 0.03 2.98", "H -0.31 1.19 2.39", "H 0.13 -0.53 2.58", "H -2.45 -1.56 0.66"], "nearest_atoms_of_the_slab": ["O 0.00 0.00 0.00", "Hf -3.40 1.44 -0.82", "O -4.31 -2.54 0.01", "Hf -0.16 -1.76 -1.16", "O -1.85 -2.77 -1.71", "O -2.04 2.58 -1.64", "O 0.88 -3.05 -0.04", "Hf -3.22 -3.94 -0.92", "O 0.63 2.70 0.01", "O -4.61 2.63 0.08", "O -4.03 -0.20 -1.89", "Hf 1.68 1.17 -0.84", "O -1.27 -0.58 -2.79", "Hf -5.60 -1.34 -1.10", "O -1.79 -5.20 -0.22", "O 1.21 -0.43 -2.17", "Hf -0.58 3.85 -1.07"]}, "run_times": ["the RPA on PBEsol's orbitals, in the DFT code, 2 runs (96 to 104 atoms): 47 to 55 s each on one H200.", "the RPA on PBEsol's orbitals, for the free adsorbate, in the DFT code (8 atoms): 24 s on one H100."]}